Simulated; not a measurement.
{"formula": "MnSO4", "space_group": "Cmcm", "property": "relaxed structure and ground state", "method": {"name": "LDA", "program": "dft", "in_general": "The crystal is relaxed with density functional theory in a plane-wave PAW code, using LDA, the local density approximation, with spin. DFT starts from a learned potential's guess (PET-MAD or PET-OMat) where that lies near the starting structure, and from the starting structure too where the guess goes far. A few collinear magnetic orders are tried wherever a moment survives, and the relaxation keeps the starting symmetry unless such an order lowers it. All this is at 0 K, for perfectly ordered crystals, without zero-point energy, spin–orbit coupling, a Hubbard U or long-range dispersion forces.", "caveats": ["Its PAW files were made for PBE, and in tests two programs' LDA formation energies typically differed by 0.01 eV per atom, and by 0.02 in oxides."]}, "values": {"volume_Å3_per_atom": 11.37, "density_g_per_cm3": 3.68, "formation_energy_eV_per_atom": -1.621, "band_gap_eV": 1.64, "least_direct_gap_eV": 1.73, "magnetic_order": "antiferromagnetic", "net_spin_moment_μB_per_formula_unit": 0.0, "largest_atomic_spin_moment_μB": 3.99}, "structure": {"cell": {"a": 5.236, "b": 7.952, "c": 6.551}, "sites": [["Mn", "4a", 0, 0, 0], ["S", "4c", 0, 0.3524, 0.25], ["O", "8f", 0, 0.2509, 0.0639], ["O", "8g", 0.2325, 0.4627, 0.25]], "relaxed_in": "LDA", "starting_structure": "a measured one from the Crystallography Open Database", "before_relaxation": {"space_group": "Cmcm", "cell": {"a": 5.267, "b": 8.046, "c": 6.848}, "sites": [["Mn", "4a", 0, 0, 0], ["S", "4c", 0, 0.35, 0.25], ["O", "8f", 0, 0.25, 0.058], ["O", "8g", 0.25, 0.469, 0.25]]}}, "measured": ["Measured at an unlisted temperature: a = 5.267 Å, b = 8.046 Å and c = 6.848 Å (Neues Jahrbuch für Mineralogie. Monatshefte, page 210, 1958; COD 1538523). The relaxed volume is 6.0% smaller. In the measured cell, the relaxed fractional coordinates put every atom within 0.11 Å of its measured place. One S atom's 4 nearest O in the measured crystal lie at a mean of 1.58 Å, and in the relaxed one the same atoms lie at a mean of 1.48 Å. Either the calculation or the measurement may be at fault, since published coordinates are often much less sure than the cell."], "notes_on_the_results": {"notes": ["Relaxed MnSO₄: space group Cmcm, 12 atoms in the primitive cell, 11.37 Å³ per atom, 3.68 g/cm³", "Neighbours: Mn has 6 O (2 at 2.04 and 4 at 2.18 Å) [MnO₆ octahedron, angles 80 to 100°]. S has 4 O (2 at 1.46 and 2 at 1.50 Å). O1 has 1 S at 1.46 Å and 1 Mn at 2.04 Å (S–O–Mn 135°). O2 has 1 S at 1.50 Å and 2 Mn at 2.18 Å. The shortest Mn–Mn distance is 3.28 Å.", "Formation energy: −1.621 eV per atom, from α-Mn (space group I-43m), orthorhombic S₈ (space group Fddd) and O₂ molecules.", "Magnetism: antiferromagnetic, with no net moment. Spins are opposed in all of the Mn–Mn pairs at 3.28 Å. The spins form alternating (001) layers, 3.3 Å apart. The moments within atomic spheres, whose radii are about 0.4 of each atom's shortest bond and so grow with it, are Mn ±3.99 μB.", "This is the lowest state found from nine collinear starts. On the structure relaxed from parallel spins, rougher runs with fewer k-points give the states these energies in meV per Mn, by the share of Mn–Mn pairs that are opposed: this order (all at 3.30 Å and none at 4.75 Å), −35; all at 3.30 Å and half at 4.75 Å, −31; half at 3.30 Å and half at 4.75 Å, −25; none at 3.30 Å and all at 4.75 Å, −21; parallel, 0. With each relaxed and with the full k-points, this state lies 36 meV per Mn below parallel spins. The list leaves out further states, from −19.5 up.", "Band gap (LDA): 1.64 eV, indirect, from the zone-boundary point k = (0.5, 0.5, 0.5) to the zone-boundary point k = (0, 1, 0.5). The least direct gap is 1.73 eV, at the zone-boundary point k = (0, 1, 0.5). Here k is in the reciprocal axes of the conventional cell."]}, "run_times": {"this_calculation": ["LDA single point, 16 runs (spin-polarised): from 5 s (12 atoms, 96 k-points, light settings) to 14 s (24 atoms, 54 k-points, light settings) on 4 vCPUs (AMD EPYC), summing to 2.5 min.", "LDA single point (12 atoms, 320 k-points, spin-polarised): 7 s on 16 vCPUs (AMD EPYC).", "LDA relaxation, 2 runs (12 atoms, 60 k-points, spin-polarised, 7 steps): 11 s each on 4 vCPUs (AMD EPYC).", "LDA relaxation (12 atoms, 144 k-points, spin-polarised, 2 steps): 9 s on 16 vCPUs (AMD EPYC).", "LDA single point with band energies, 2 runs (12 atoms, 320 k-points, spin-polarised): 7 s (bands at 12 k-points) and 8 s (bands at 114 k-points) on 16 vCPUs.", "Together these used 20 vCPU-minutes."]}}